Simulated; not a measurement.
{"formula": "SnSiF6", "space_group": "Fm-3m", "property": "elastic stiffness", "method": {"name": "r²SCAN, from the stresses under strains of about 1% with the atoms relaxed, at 0 K", "program": "dft", "known_error": "In our tests of r²SCAN on semiconductors and insulators without moments, the bulk modulus was typically 6% from the measured one (167 crystals), and the shear modulus 4%, mostly too high (57)."}, "notes": ["The constants are the independent ones, in Voigt's notation.", "The first three moduli are a polycrystal's, as Hill's means of Reuss's and Voigt's bounds, and they give the sound speeds and the Debye temperature. The hydrostatic bulk modulus is a single crystal's, in the limit of zero pressure. The minimum conductivity is Cahill's estimate of what vibrations alone would carry in the same solid fully disordered, at high temperature, and isn't the crystal's.", "An elastically stable crystal can still have unstable vibrations.", "The values leave out spin–orbit coupling.", "The remaining notes are on the crystal's structure and ground state.", "The gap of a halide in r²SCAN is typically 25 to 35% too narrow, by our tests."], "caution": "Some of these results are doubtful; see the notes after them.", "values": {"bulk_modulus_GPa": 60.9, "shear_modulus_GPa": 15.2, "young_modulus_GPa": 42.1, "poisson_ratio": 0.38, "elastically_stable": true, "elastic_constants_GPa": {"C11": 133, "C12": 25.0, "C44": 4.1}, "density_g_per_cm3": 3.16, "hydrostatic_bulk_modulus_GPa": 60.9, "bulk_modulus_bounds_GPa": [60.9, 60.9], "shear_modulus_bounds_GPa": [6.4, 24.0], "universal_anisotropy_index": 14, "bulk_over_shear_modulus": 4.01, "young_moduli_along_x_y_z_GPa": [125, 125, 125], "linear_compressibilities_along_x_y_z_per_TPa": [5.48, 5.48, 5.48], "longitudinal_sound_speed_km_per_s": 5.07, "transverse_sound_speed_km_per_s": 2.19, "mean_sound_speed_km_per_s": 2.48, "debye_temperature_K": 286, "minimum_lattice_thermal_conductivity_W_per_m_K": 0.79}, "structure": {"cell": {"a": 8.188}, "sites": [["Sn", "4a", 0, 0, 0], ["Si", "4b", 0.5, 0.5, 0.5], ["F", "24e", 0.293, 0, 0]], "relaxed_in": "r²SCAN", "starting_structure": "a calculated one from the Alexandria database"}, "ground_state": {"method": "r²SCAN", "program": "dft", "energy_above_hull_meV_per_atom": 58, "magnetic_order": "none"}, "notes_on_the_results": {"notes": ["The crystal is so anisotropic that its polycrystal's shear modulus, and what follows from that, is only a rough guide.", "The remaining notes are on the crystal's structure and ground state.", "The crystal lies 58 meV per atom above another structure of this formula, one built by analogy with a form of SnGeF₆, in space group C2/c."]}, "run_times": {"this_property": ["r²SCAN relaxation in a fixed cell for the elastic constants, 2 runs (8 atoms, 5×5×5 k-mesh, 4 steps): 18 to 19 s each on 4 vCPUs (Intel Xeon)."]}}